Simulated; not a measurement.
{"title": "AsH₃(g) → AsH₂* + H*, at two bonded surface atoms (bare Ga and bare As) on GaAs(110), strained by +3.0% in its plane", "sort": "dissociative adsorption", "process": "epitaxy on GaAs from the vapour, or its doping, pretreatment or contamination", "equation": "AsH₃(g) → AsH₂* + H*", "surface": "GaAs(110), strained by +3.0% in its plane: unreconstructed, and the face of cleavage rather than the usual one of growth. It is clean. The site is two bonded surface atoms (Ga and As), which are bare. In the equation, * marks a group on the surface.", "molecules": ["arsine"], "series": [{"series": "dissociative adsorption, as the strain changes (reaction: AsH₃(g) → AsH₂* + H*; crystal: GaAs; face: (110); cover of the other sites: none; at two bonded surface atoms (bare Ga and bare As))", "what_changes": "the strain", "here": "strained by +3.0% in its plane"}, {"series": "dissociative adsorption, as the reaction changes (crystal: GaAs; face: (110); cover of the other sites: none; strain: strained by +3.0% in its plane; at two bonded surface atoms (bare Ga and bare As))", "what_changes": "the reaction", "here": "AsH₃(g) → AsH₂* + H*"}], "method": {"slab": "The slab has 5 atomic layers, and was built, before its strain, at the bulk's r²SCAN+rVV10 lattice constants. Its lowest layer is held, as is the underside's ending of H. The top's reconstruction and cover were chosen, and weren't tested against others. For this record DFT relaxed all but the 24 held atoms of the slab's 72 (Ga₃₀As₃₀H₁₂), in a periodic cell of 12.34 by 11.63 Å at 90° (1.44 nm²) that is 25 Å high.", "dft": "Plane-wave PAW DFT in our DFT code, with a cutoff of 510 eV (around which the plane waves fade out), a 2×2 mesh of k-points shifted from Γ by 0.5 and 0.5 of a step, Gaussian smearing of 0.02 eV and a dipole correction. Each gas is one molecule in a box, at the same cutoff. Structures were converged on r²SCAN+rVV10's own forces, to 0.03 eV/Å unless a doubt says otherwise, by our optimiser, in which a learned potential only chooses the next point. Each energy is then a single point with a search for lower electronic states, magnetic ones included. The values in HSE06-D3(BJ), rev-vdW-DF2, RPBE and ωB97M-V are such single points on r²SCAN+rVV10's structures, and not those methods' own minima or saddles. RPBE has no dispersion term, so can put a state that dispersion binds, as it does a large adsorbed molecule, far too high.", "search": "Paths were searched with the potential PET-MAD (PET-MAD-S 1.6, learned from r²SCAN without spin), with D3(BJ) added. From 2 choices of reacting atoms it relaxed 107 poses with the bonds half made, tried to climb from 16 of them to saddles, and drove the bonds from 10 other starts, and found 18 paths, repeats included. The choices were of these sorts: AsH₂ goes to the Ga atom and H to the As atom; AsH₂ goes to the As atom and H to the Ga atom. 4 of the lowest paths were then tried in DFT. The record gives one that runs downhill from the gas if there is one, and otherwise the lowest, preferring those without side reactions. Each saddle has a negative curvature in DFT, and was followed down on both sides. A lower path, or another reaction altogether, may exist. Any barrier between the gas and the path's start wasn't searched for in DFT.", "zero_point_terms": "They are harmonic, from the vibrations of 10 atoms at and around the reacting bonds, with all the others held. Each is for r²SCAN+rVV10's own states, and needn't suit a method whose value is between others.", "warnings": "The optimiser's points go through the program's interface for dynamics, which can warn of a trajectory's energy whenever the search jumps to an unrelated structure. A real change of electronic state at a given structure shows against its single point, and is then listed as a doubt."}, "known_errors": ["This sort of step missed our check against measurements. Against 3 measured activation energies of hydrides' and HCl's sticking on Si(001) and Ge(001), with zero-point terms added and the lowest of our mechanisms for each, r²SCAN+rVV10 was off by 0.33 eV on average (98% of their mean size), and too low in each. On the same structures the error was 0.26 eV (77%) in HSE06-D3(BJ), 0.21 eV (62%) in rev-vdW-DF2, 0.19 eV (57%) in RPBE. An apparent activation energy of sticking is only a rough measure of the saddle's energy from the gas.", "In 94 random steps of this kind, a second search with two to four times the tries found a path more than 0.1 eV lower, or one with no barrier, in 6, where barriers averaged 1.0 eV. Six slower ones hadn't ended, and neither search can find a mechanism that wasn't among its routes.", "On our structures, mostly of non-metals, VASP's single points repeated 133 of r²SCAN+rVV10's barriers to 0.008 eV on average (1% of their mean size), and 159 reaction energies to 0.012 eV (1%). A finer k-mesh moved such values by under 0.01 eV on average (under 1%), and by 0.17 eV at most.", "Energies are electronic ones, extrapolated to no smearing, with no zero-point, thermal or entropy terms and no spin–orbit coupling. They hold for this slab and coverage, and the slab's size wasn't varied for this case."], "reacting_bonds": {"site_and_mechanism": "AsH₂ goes to the Ga atom and H to the As atom", "bonds_to_form": ["As73–Ga5", "H74–As2"], "bonds_to_break": ["As73–H74"]}, "outcome": "One saddle was found on the path.", "values": [{"quantity": "barrier", "definition": "The energy of the saddle less that of the path's start.", "eV": {"r²SCAN+rVV10": 1.1, "HSE06-D3(BJ)": 1.16, "rev-vdW-DF2": 1.08, "RPBE": 1.1, "ωB97M-V": 1.42}, "agreement": "The slab's 4 methods with dispersion span 0.34 eV, or 31% of r²SCAN+rVV10's value.", "zero_point_term_to_add_eV": {"r²SCAN+rVV10": -0.1}}, {"quantity": "saddle's energy from the gas", "definition": "The energy of the saddle less that of the reactants apart. It's negative where the saddle lies below the gas's level.", "eV": {"r²SCAN+rVV10": 0.44, "HSE06-D3(BJ)": 0.32, "rev-vdW-DF2": 0.57, "RPBE": 1.03, "ωB97M-V": 0.76}, "agreement": "The slab's 4 methods with dispersion agree on the sign, and span 0.44 eV, or 100% of r²SCAN+rVV10's value. RPBE, without dispersion, has the same sign as r²SCAN+rVV10.", "zero_point_term_to_add_eV": {"r²SCAN+rVV10": -0.04}}, {"quantity": "reverse barrier", "definition": "The energy of the saddle less that of the path's end.", "eV": {"r²SCAN+rVV10": 1.25, "HSE06-D3(BJ)": 1.31, "rev-vdW-DF2": 1.22, "RPBE": 1.23, "ωB97M-V": 1.58}, "agreement": "The slab's 4 methods with dispersion span 0.36 eV, or 29% of r²SCAN+rVV10's value.", "zero_point_term_to_add_eV": {"r²SCAN+rVV10": -0.08}}, {"quantity": "adsorption energy", "definition": "The energy of the path's start less that of the reactants apart. It's negative where the gas binds, before it reacts. Only places near the reacting sites were searched.", "eV": {"r²SCAN+rVV10": -0.66, "HSE06-D3(BJ)": -0.84, "rev-vdW-DF2": -0.51, "RPBE": -0.07, "ωB97M-V": -0.66}, "agreement": "The slab's 4 methods with dispersion agree on the sign, and span 0.33 eV, or 50% of r²SCAN+rVV10's value. RPBE, without dispersion, has the same sign as r²SCAN+rVV10.", "zero_point_term_to_add_eV": {"r²SCAN+rVV10": 0.06}}, {"quantity": "reaction energy", "definition": "The energy of the path's end less that of the reactants apart. It's negative where the step releases energy. The product is the minimum in which this path ends, and may not be the lowest.", "eV": {"r²SCAN+rVV10": -0.81, "HSE06-D3(BJ)": -0.99, "rev-vdW-DF2": -0.65, "RPBE": -0.2, "ωB97M-V": -0.83}, "agreement": "The slab's 4 methods with dispersion agree on the sign, and span 0.34 eV, or 42% of r²SCAN+rVV10's value. RPBE, without dispersion, has the same sign as r²SCAN+rVV10.", "zero_point_term_to_add_eV": {"r²SCAN+rVV10": 0.03}}], "rate_constants": {"about": "log₁₀ of rates in s⁻¹ over one saddle at one site, by harmonic transition-state theory. Each takes its method's energies, and r²SCAN+rVV10's quantum vibrations of the atoms that the zero-point terms cover, with those under 50 cm⁻¹ raised to that. The spread is that of the methods with dispersion. It isn't the whole error, since tunnelling, other paths, anharmonic motion and the other atoms' entropy are left out. None is given where a barrier is too low for the theory, or from a molecule that the method binds by under 3kT. They haven't been checked against measurements, and aren't rates of growth or etching.", "tables": [{"of": "From the gas over the saddle. It's for a free site and an ideal gas at 1 Torr, and holds while adsorbed molecules mostly desorb again. None is given where they would mostly fill the site.", "rates": [{"celsius": 400, "log10_per_second": {"r²SCAN+rVV10": -0.9, "HSE06-D3(BJ)": 0.0, "rev-vdW-DF2": -1.9, "RPBE": -5.3, "ωB97M-V": -3.3}, "spread_in_decades": 3.3}, {"celsius": 550, "log10_per_second": {"r²SCAN+rVV10": -0.2, "HSE06-D3(BJ)": 0.5, "rev-vdW-DF2": -1.1, "RPBE": -3.9, "ωB97M-V": -2.2}, "spread_in_decades": 2.7}, {"celsius": 700, "log10_per_second": {"r²SCAN+rVV10": 0.3, "HSE06-D3(BJ)": 0.9, "rev-vdW-DF2": -0.4, "RPBE": -2.8, "ωB97M-V": -1.4}, "spread_in_decades": 2.3}]}, {"of": "From the path's start over the saddle. The molecule can desorb instead, so this doesn't rank gases by how readily they react.", "rates": [{"celsius": 400, "log10_per_second": {"r²SCAN+rVV10": 4.6, "HSE06-D3(BJ)": 4.2, "rev-vdW-DF2": 4.8, "RPBE": null, "ωB97M-V": 2.2}, "spread_in_decades": 2.6}, {"celsius": 550, "log10_per_second": {"r²SCAN+rVV10": 6.0, "HSE06-D3(BJ)": 5.7, "rev-vdW-DF2": 6.2, "RPBE": null, "ωB97M-V": 4.1}, "spread_in_decades": 2.1}, {"celsius": 700, "log10_per_second": {"r²SCAN+rVV10": 7.0, "HSE06-D3(BJ)": 6.7, "rev-vdW-DF2": 7.1, "RPBE": null, "ωB97M-V": 5.4}, "spread_in_decades": 1.7}]}, {"of": "Backwards from the path's end over the saddle.", "rates": [{"celsius": 400, "log10_per_second": {"r²SCAN+rVV10": 3.7, "HSE06-D3(BJ)": 3.3, "rev-vdW-DF2": 3.9, "RPBE": 3.8, "ωB97M-V": 1.2}, "spread_in_decades": 2.7}, {"celsius": 550, "log10_per_second": {"r²SCAN+rVV10": 5.3, "HSE06-D3(BJ)": 5.0, "rev-vdW-DF2": 5.5, "RPBE": 5.4, "ωB97M-V": 3.3}, "spread_in_decades": 2.2}, {"celsius": 700, "log10_per_second": {"r²SCAN+rVV10": 6.4, "HSE06-D3(BJ)": 6.2, "rev-vdW-DF2": 6.6, "RPBE": 6.5, "ωB97M-V": 4.7}, "spread_in_decades": 1.9}]}]}, "states": {"about": "All of these are r²SCAN+rVV10's, unless a key names another method. An atom's number is its place in the cell, and a bonded neighbour is any atom within about 1.3 times the sum of the covalent radii, which at a saddle can be a mere contact. Energies count from the surface before the step, with any arriving gas far away. An imaginary wavenumber is from DFT's curvature along a direction that the optimiser's model gave, so its size is a lower limit. Stiff vibrations are the harmonic ones above 1300 cm⁻¹, of the atoms around the reacting bonds alone. A slab's gap and edges are those of the whole thin slab at its k-points, surface states and underside included, so they aren't the material's own. Those points omit Γ, so they can overstate even the slab's gap, and serve only to compare states. Where a molecule has no bound empty level, its LUMO is a state of its box. The dipole is the whole cell's, and is positive where its positive end is on top.", "in_order": [{"state": "the surface before the step", "is": "a minimum", "bonded_neighbours_Å": {"As2": "Ga5 2.45, Ga4 2.45, Ga14 2.47", "Ga5": "As17 2.43, As2 2.45, As3 2.45"}, "bader_charges_e": {"As2": -0.62, "Ga5": 0.67}, "gap_eV": {"r²SCAN+rVV10": 1.76, "HSE06-D3(BJ)": 2.14}, "band_edges_from_the_vacuum_eV": {"r²SCAN+rVV10": {"highest_filled": -5.54, "lowest_empty": -3.78}, "HSE06-D3(BJ)": {"highest_filled": -5.71, "lowest_empty": -3.57}}, "dipole_e_Å": -0.15}, {"state": "the arriving gas", "is": "a molecule of AsH₃", "lengths_Å": {"As73–H74": 1.52}, "stiff_vibrations_per_cm": [2189, 2204, 2204], "bonded_neighbours_Å": {"As73": "H76 1.52, H75 1.52, H74 1.52", "H74": "As73 1.52"}, "bader_charges_e": {"As73": 0.75, "H74": -0.25}, "homo_lumo_gap_eV": {"r²SCAN+rVV10": 6.79, "HSE06-D3(BJ)": 6.85}}, {"state": "the path's start", "is": "a minimum", "energy_eV": -0.66, "lengths_Å": {"As73–Ga5": 2.63, "H74–As2": 3.96, "As73–H74": 1.5}, "stiff_vibrations_per_cm": [2214, 2248, 2265], "bonded_neighbours_Å": {"As2": "Ga4 2.44, Ga14 2.46, Ga5 2.49", "Ga5": "As17 2.45, As3 2.48, As2 2.49, As73 2.63", "As73": "H76 1.50, H74 1.50, H75 1.50, Ga5 2.63", "H74": "As73 1.50"}, "bader_charges_e": {"As2": -0.65, "Ga5": 0.7, "As73": 0.73, "H74": -0.21, "sum over the atoms from the gas": 0.13}, "gap_eV": {"r²SCAN+rVV10": 1.79, "HSE06-D3(BJ)": 2.17}, "dipole_e_Å": 0.24}, {"state": "the saddle", "is": "a saddle", "energy_eV": 0.44, "lengths_Å": {"As73–Ga5": 2.48, "H74–As2": 1.8, "As73–H74": 1.84}, "angles_deg": {"H74–As73–Ga5": 78, "As73–H74–As2": 120}, "imaginary_wavenumber_per_cm": 837, "stiff_vibrations_per_cm": [2141, 2219], "bonded_neighbours_Å": {"As2": "H74 1.80, Ga4 2.44, Ga14 2.47, Ga5 2.55", "Ga5": "As17 2.42, As3 2.47, As73 2.48, As2 2.55", "As73": "H75 1.51, H76 1.52, H74 1.84, Ga5 2.48", "H74": "As2 1.80, As73 1.84"}, "bader_charges_e": {"As2": -0.62, "Ga5": 0.71, "As73": 0.31, "H74": 0.01, "sum over the atoms from the gas": -0.09}, "gap_eV": {"r²SCAN+rVV10": 1.81, "HSE06-D3(BJ)": 2.2}, "dipole_e_Å": 0.01}, {"state": "the path's end", "is": "a minimum", "energy_eV": -0.81, "lengths_Å": {"As73–Ga5": 2.43, "H74–As2": 1.51, "As73–H74": 4.07}, "stiff_vibrations_per_cm": [2144, 2167, 2185], "bonded_neighbours_Å": {"As2": "H74 1.51, Ga4 2.47, Ga14 2.47, Ga5 2.61", "Ga5": "As73 2.43, As3 2.48, As17 2.48, As2 2.61", "As73": "H76 1.52, H75 1.52, Ga5 2.43", "H74": "As2 1.51"}, "bader_charges_e": {"As2": -0.29, "Ga5": 0.71, "As73": 0.26, "H74": -0.21, "sum over the atoms from the gas": -0.44}, "gap_eV": {"r²SCAN+rVV10": 1.79, "HSE06-D3(BJ)": 2.18}, "dipole_e_Å": -0.21}]}, "structures": {"about": "Positions in Å of the reacting groups and the atoms that hold them, with the vacuum along +z. The slab is periodic in its plane, so two bonded atoms may be printed a cell apart. The minima and saddles are r²SCAN+rVV10's.", "the path's start": "As2 4.11 1.25 15.31; As3 8.24 1.24 15.30; Ga4 2.06 2.41 14.66; Ga5 6.18 2.55 14.84; Ga14 4.11 -0.04 13.23; As17 6.17 4.31 13.14; As73 6.29 3.96 17.06; H74 5.83 3.23 18.29; H75 5.51 5.23 17.24; H76 7.62 4.42 17.57", "the saddle": "As2 4.12 1.38 15.08; As3 8.24 1.25 15.31; Ga4 1.98 2.47 14.62; Ga5 6.28 2.71 14.94; Ga14 4.11 -0.17 13.16; As17 6.19 4.34 13.15; As73 5.50 3.23 17.23; H74 4.47 1.77 16.81; H75 4.53 4.39 17.12; H76 6.37 3.75 18.35", "the path's end": "As2 4.14 1.52 14.96; As3 8.26 1.21 15.33; Ga4 1.89 2.49 14.64; Ga5 6.39 2.83 15.21; Ga14 4.12 -0.12 13.11; As17 6.19 4.27 13.21; As73 6.15 3.82 17.42; H74 3.94 0.64 16.17; H75 5.42 5.04 16.87; H76 7.50 4.51 17.26"}, "run_times": ["relaxations with the learned potential PET-MAD and D3(BJ) (72 atoms): 28 s on 8 vCPUs (AMD EPYC).", "search for the step's paths with the learned potential PET-MAD and D3(BJ) (76 atoms): 2,165 s on 16 vCPUs (AMD EPYC).", "r²SCAN+rVV10 relaxation in our DFT code, with the learned potential PET-MAD choosing the steps, 3 runs (72 to 76 atoms): 85 to 294 s each on 16 vCPUs (AMD EPYC).", "r²SCAN+rVV10 single point in our DFT code, with a search for lower electronic states, 6 runs (72 to 76 atoms): 118 to 438 s each on 16 vCPUs (AMD EPYC, Intel Xeon).", "r²SCAN+rVV10 relaxation of a molecule in our DFT code, with the learned potential PET-MAD choosing the steps (4 atoms): 14 s on 8 vCPUs (AMD EPYC).", "r²SCAN+rVV10 single point of a molecule in our DFT code, with a search for lower electronic states (4 atoms): 15 s on 8 vCPUs (AMD EPYC).", "r²SCAN+rVV10 search for saddles and their ends in our DFT code, with the learned potential PET-MAD choosing the steps (76 atoms): 2,484 s on 16 vCPUs (Intel Xeon).", "rev-vdW-DF2 single point of a molecule in our DFT code, with a search for lower electronic states (4 atoms): 11 s on 8 vCPUs (AMD EPYC).", "RPBE single point of a molecule in our DFT code, with a search for lower electronic states (4 atoms): 7 s on 8 vCPUs (AMD EPYC).", "HSE06-D3(BJ) single point of a molecule in our DFT code, with a search for lower electronic states (4 atoms): 12 s on 8 vCPUs (AMD EPYC).", "ωB97M-V single point of a molecule in our DFT code, with a search for lower electronic states (4 atoms): 36 s on 8 vCPUs (AMD EPYC).", "rev-vdW-DF2 single point in our DFT code, with a search for lower electronic states (72 atoms): 108 s on 16 vCPUs (Intel Xeon).", "RPBE single point in our DFT code, with a search for lower electronic states (72 atoms): 76 s on 16 vCPUs (AMD EPYC).", "HSE06-D3(BJ) single point in our DFT code, with a search for lower electronic states (72 atoms): 22 s on one H100.", "ωB97M-V single point in our DFT code, with a search for lower electronic states (72 atoms): 68 s on one H100.", "rev-vdW-DF2 single points on 3 structures in our DFT code, with a search for lower electronic states (76 atoms): 722 s on 16 vCPUs (Intel Xeon).", "RPBE single points on 3 structures in our DFT code, with a search for lower electronic states (76 atoms): 632 s on 16 vCPUs (Intel Xeon).", "HSE06-D3(BJ) single points on 3 structures in our DFT code, with a search for lower electronic states (76 atoms): 70 s on one H100.", "ωB97M-V single points on 3 structures in our DFT code, with a search for lower electronic states (76 atoms): 188 s on one H100.", "r²SCAN+rVV10 force constants by finite differences in our DFT code, 4 runs (72 to 76 atoms): 507 to 2,928 s each on 16 vCPUs (AMD EPYC, Intel Xeon).", "r²SCAN+rVV10 force constants by finite differences in our DFT code (4 atoms): 38 s on 8 vCPUs (AMD EPYC)."]}